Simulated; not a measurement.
{"formula": "Ba4Np3S10", "space_group": "I4/mmm", "property": "effective masses", "method": {"name": "r²SCAN+rVV10 without spin–orbit coupling or phonons, as the bare bands' conductivity masses, averaged over each edge's carriers at 300 K", "program": "The DFT code and BoltzTraP2 26.3.1", "known_error": "We have no test on magnets or on bands as narrow as its electrons', whose masses depend strongly on the functional, and whose real carriers often hop as small polarons."}, "notes": ["A carrier's mass is the harmonic mean over directions.", "The distance to the next band is the least at one k-point, among the states within 0.1 eV of the edge.", "The masses are averaged over magnetic domains.", "The moments are held in their order, which a real crystal may have lost at 300 K. Another order, even of nearly the same energy, can halve or double a heavy mass.", "In reality an actinide's 5f bands are much changed by spin–orbit coupling and by correlation, which are left out, so the figures for any edge that is made of them are only a rough guide.", "The remaining notes are on the crystal's structure and ground state.", "A partly filled 5f shell has several states in r²SCAN, and a calculation can end in one that is up to 0.1 eV per atom above the lowest, with another gap and another ranking of the magnetic orders.", "The ground state's moments on neptunium are the spins alone, without the orbital moments that spin–orbit coupling brings. The real moments on neptunium, and their order, may be quite different, or they may vanish.", "r²SCAN puts the filled 5f levels of neptunium too high and the empty ones too low, so the real gap may be much wider than r²SCAN's.", "With spin–orbit coupling a gap in r²SCAN+rVV10 is usually too narrow, so it needn't be nearer the real one than the gap without.", "r²SCAN+rVV10 can choose the wrong magnetic order, or give one to a crystal that really has none."], "caution": "Some of these results are doubtful; see the notes after them.", "structure": {"cell": {"a": 5.221, "c": 36.433}, "sites": [["Ba", "4e", 0, 0, 0.2994], ["Ba", "4e", 0, 0, 0.4306], ["Np", "2a", 0, 0, 0], ["Np", "4e", 0, 0, 0.1441], ["S", "4c", 0, 0.5, 0], ["S", "4e", 0, 0, 0.0716], ["S", "4e", 0, 0, 0.2159], ["S", "8g", 0, 0.5, 0.1408]], "relaxed_in": "r²SCAN+rVV10", "starting_structure": "a calculated one from the Alexandria database"}, "values": {"electron_mass_mₑ": 4.4, "electron_masses_by_direction_mₑ": {"in the ab plane": 3.3, "along c": 14}, "electron_density_of_states_mass_mₑ": 3.8, "effective_density_of_conduction_states_at_300_K_per_cm3": 1.9e+20, "distance_to_the_next_conduction_band_of_its_spin_eV": 0.0, "hole_mass_mₑ": 1.9, "hole_masses_by_direction_mₑ": {"in the ab plane": 1.5, "along c": 4.7}, "hole_density_of_states_mass_mₑ": 3.5, "effective_density_of_valence_states_at_300_K_per_cm3": 1.7e+20, "distance_to_the_next_valence_band_of_its_spin_eV": 0.0}, "ground_state": {"method": "r²SCAN+rVV10", "program": "dft", "energy_above_hull_meV_per_atom": 68, "magnetic_order": "antiferromagnetic"}, "notes_on_the_results": {"notes": ["HSE06 puts a band edge in another valley, so the masses may differ from these.", "The gap of these bands, 1.22 eV, is well under HSE06's, 2.41, so their edges may be other states than the real ones, or have other shapes.", "The magnetic cell is twice as large as the crystal's primitive cell. That folds the bands, so the next band can be the same one, brought from another wavevector.", "The remaining notes are on the crystal's structure and ground state.", "The ground state's band edges weren't searched for again with spin–orbit coupling, so its gap with that may be too wide."]}, "run_times": {"this_property": ["r²SCAN+rVV10 single point with band energies, 8 runs (34 atoms, 50 k-points, spin-polarised): from 2.9 min (bands at 18 k-points) to 19 min (bands at 117 k-points) on 16 vCPUs (Intel Xeon), summing to 74 min.", "BoltzTraP2, band interpolation and Boltzmann transport (34 atoms, 46 bands, 357 irreducible k-points): 13 s on 4 vCPUs (Intel Xeon).", "Together these used 20 vCPU-hours."]}}